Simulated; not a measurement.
{"property": "capture of carriers at a defect's level", "host": "4H-SiC", "formula": "SiC", "space_group": "P6_3mc", "defect": "Si on a site of C next to an interstitial F", "symbol": "Si_C–F_i", "level": "(+1/0)", "lies_on": "the hexagonal site of C", "series": ["Capture at the levels of Si_C–F_i in 4H-SiC", "Capture at the (+1/0) level of Si_C in 4H-SiC, alone and with a neighbouring defect", "Capture at the (+1/0) level of F_i in 4H-SiC, alone and with a neighbouring defect"], "method": "Every value is calculated by DFT, and not measured, in our plane-wave PAW DFT code. Each is under its method's name: the screened hybrid HSE06; DD-r²SCAN, which is r²SCAN with a share of 1/ε∞ = 0.151 of unscreened exact exchange; the middle-range hybrid HISS; or plain r²SCAN, whose gap is too narrow. The cell has 160 sites, on r²SCAN's lattice, with a shifted 2×2×2 k-mesh and smooth cutoffs centred on 510 eV (HSE06 and HISS) and 570 eV (DD-r²SCAN and r²SCAN). Each charge's start came from a search of many sites, shapes and spins in r²SCAN and HSE06, on an earlier build. HSE06 relaxed those starts. To find two states that a downhill path joins, one charge's structure is then given the other charge and relaxed. Each method relaxed both states at those spins, and followed each along the line through the minima, with closed shells kept unpolarised. Lower electronic states were searched for at both minima's structures, and not at the other points. The points take a looser SCF tolerance than the default, which moved a test's energy by under 0.2 meV. Where the carrier leaves its orbital on the defect, the difference of the two curves is extended as a straight line. Levels have Kumagai and Oba's correction (Phys. Rev. B 89, 195205), and count from that method's own band edges. The ions beyond the cell are added, as a second vibration that a point charge displaces, to the relaxation energies, Huang–Rhys factors, light, barriers and cross-sections. Cross-sections follow Alkauskas, Yan and Van de Walle (Phys. Rev. B 90, 075202), on each method's anharmonic curves. All take HSE06's electron–phonon coupling with the bands within 26 meV of the edge, uncorrected for the cell's charge, and a point charge's Sommerfeld factor at HSE06's harmonic mean mass. That analysis is by our own code. There is no spin–orbit coupling, dispersion term, vibrational entropy or narrowing of the gap by vibrations.", "lab_check": {"result": "This kind missed most of the marks that were set before it was compared with measurements. Only its levels passed. The figures are HSE06's, mostly for Si, Ge and GaN, and no gate oxide or silicon nitride was checked.", "levels": "Passed in HSE06 and DD-r²SCAN, and missed in the other two. 55 of 57 were found, and missed by 0.13 eV on average (10% of the gap), and by up to 0.67. DD-r²SCAN's missed by 0.13, HISS's by 0.18 and r²SCAN's by 0.28. Differences within a host missed by 0.14 eV, which is 90% of their mean size, though those over 0.2 eV had the right sign in 93% of pairs. The only three in oxides (Ga₂O₃ and ZnO) were all about 0.4 eV too shallow (34 to 71% of their depth). HSE06's gaps of GaN and AlN are 8% too narrow, and the other hybrids' 5 to 16% too wide. Oxides' gaps may be further off.", "relaxation_energies": "Missed. 20 were too large by 0.17 eV on average (53% of the measured mean), as an offset and not a factor, and the other hybrids' were larger still. In GaN about 0.07 eV of that comes from how the measured ones are defined. Changes within a host were good to 28%, and those over 0.1 eV had the right sign in 96% of pairs. Ten phonon energies were 37% too low, largely as they leave out the ions beyond the cell.", "light": "Missed. All 16 energies were too low, by 0.45 eV on average (17%; DD-r²SCAN's missed by 12% and HISS's by 11%) and by up to 1.3 in ZnO, though changes over 0.2 eV within a host all had the right sign. Ten widths in GaN were within 11% on average, but their order was unreliable.", "cross_sections": "Missed badly. 30 of 44 got a value. The 16 that release under three times their relaxation energy were off by a median factor of 10, and by up to 10⁵. The other 14 were off by a median factor of about 6,000, and by up to 10¹⁰ or more, nearly all too low, as were all 7 at attractive centres.", "barriers": "Missed. The cross-sections' own had a value for only 11, which missed by 0.02 eV on average, or as much as their size. Of the 16 classical barriers on the curves, 8 were under 0.1 eV, and the rest were 0.12 to 2.3 eV. So a high barrier or a small cross-section here doesn't show that the real capture is slow."}, "known_error": "A random sample, of 69 levels of 25 defects, was repeated in HSE06 in a cell about twice as large, at one k-point. In gaps over 2 eV the levels moved by 0.3% of the gap on average, the relaxation energies by 1.5% of their mean and the barriers by 5% of theirs. In narrower gaps those were 1.3%, 7% and 27%, the last mostly in a few cases. Cross-sections typically moved under twofold, but at worst by over 10⁵ (in Ge). By the later, fuller set of those repeats, about one in nine distances between the minima, and one in seven Huang–Rhys factors, moved by 10% or more. Searching 26 crossings in all coordinates changed their barriers by about 20% of their mean, and lowered 5 by over 0.1 eV. In a small cell, VASP's HSE06 repeated 172 sums of the two relaxation energies to 0.3% of their mean in the wider gaps, and to 0.5% in the narrower. In one more it ended in another electronic state, and was 55% higher. A barrier that rests on an extended curve is rough. Searching 61 defects again, with three times the random moves, found a lower state at 7 of their 183 stable charges (4%).", "definitions": "Q is the mass-weighted distance along the straight line from the higher charge's minimum (x = 0) to the lower's (x = 1). A charge's relaxation energy is its energy at the other's structure above its own minimum. Its phonon energy is from the cell's curvature along Q about that minimum, and its Huang–Rhys factor counts the phonons in its relaxation. A barrier on the curves is the least classical energy at which the two states meet, with the carrier at its band's edge. Tunnelling or a crossing off the line can make a real activation energy far lower, and a repulsive centre's field adds to it. Marcus's is (released − λ)²/4λ, for the mean relaxation energy λ, where the two are within twofold. A capture is inverted if it releases more than the final charge's relaxation energy. Light's energies are vertical ones, between the level and that band's edge. They're given where they lie in the gap and both charges keep the carrier on the defect, and don't show that it glows. A width is at half height, for a Gaussian. It takes one vibration along the line for all those in the cell, and so is narrower than they would give wherever soft and stiff ones both take part. A cross-section is for direct capture by many phonons alone, into one final structure, and is the coefficient over √(3kT/m), with the density-of-states mass. It leaves out capture through excited or hydrogen-like states, other vibrations, Auger capture and light, so a real one can be far larger. The carrier is taken to be in its band, though many oxides trap holes by themselves. A host's atom between the sites, with an empty site beside it, has sometimes just swung aside by about 1 Å, with its bonds whole. A small v is a vacancy.", "notes_with_values_in_HSE06_unless_they_name_another_method": ["Some of these results are doubtful; see the notes after them."], "band_gap_eV": {"HSE06": 3.14, "DD-r²SCAN": 3.5, "HISS": 3.68, "r²SCAN": 2.61}, "level_above_valence_band_eV": {"HSE06": 1.88, "DD-r²SCAN": 1.97, "HISS": 2.27, "r²SCAN": 1.36}, "distance_between_the_minima_u½Å": {"HSE06": 5.59, "DD-r²SCAN": 5.54, "HISS": 5.6, "r²SCAN": 5.52}, "longest_move_of_an_atom_Å": {"HSE06": 0.93, "DD-r²SCAN": 0.93, "HISS": 0.94, "r²SCAN": 0.93}, "part_of_each_relaxation_energy_from_ions_beyond_the_cell_eV": 0.09, "states": [{"charge": 1, "net_spin_μB": 0, "structure_in_HSE06": "One F lies between the sites, with 2 Si at 1.64 to 1.69 Å. One Si lies 0.57 Å from a 4-fold site of C, with 1 F at 1.69 Å, 3 Si at 2.11 to 2.14 Å and 1 C at 2.64 Å. Those two atoms are 1.69 Å apart.", "relaxation_energy_eV": {"HSE06": 1.53, "DD-r²SCAN": 1.54, "HISS": 1.83, "r²SCAN": 1.26}, "phonon_energy_meV": {"HSE06": 28, "DD-r²SCAN": 29, "HISS": 30, "r²SCAN": 28}, "Huang_Rhys_factor": {"HSE06": 52.0, "DD-r²SCAN": 51.0, "HISS": 60.0, "r²SCAN": 42.0}}, {"charge": 0, "net_spin_μB": 1, "structure_in_HSE06": "One F lies between the sites, with 4 Si at 1.89 to 2.07 Å and 5 C at 2.28 to 2.43 Å. One Si lies on a 4-fold site of C, with 1 F at 1.89 Å and 4 Si at 2.18 to 2.24 Å. Those two atoms are 1.89 Å apart.", "relaxation_is_a_rough_one_from_an_extended_curve_in": "HSE06, DD-r²SCAN, HISS and r²SCAN", "relaxation_energy_eV": {"HSE06": 2.14, "DD-r²SCAN": 2.25, "HISS": 1.38, "r²SCAN": 2.08}, "phonon_energy_meV": {"HSE06": 42, "DD-r²SCAN": 42, "HISS": 42, "r²SCAN": 42}, "Huang_Rhys_factor": {"HSE06": 50.0, "DD-r²SCAN": 53.0, "HISS": 31.0, "r²SCAN": 48.0}}], "electron_capture": {"reaction": "Si_C–F_i(+1) + e⁻ → Si_C–F_i(0)", "centre": "attractive", "energy_released_eV": {"HSE06": 1.26, "DD-r²SCAN": 1.53, "HISS": 1.41, "r²SCAN": 1.25}, "barrier_rests_on_an_extended_curve_in": "HSE06, DD-r²SCAN, HISS and r²SCAN", "barrier_on_the_curves_eV": {"DD-r²SCAN": 0.09, "HISS": 0.0}, "Marcus's_barrier_eV": {"HSE06": 0.05, "DD-r²SCAN": 0.02, "HISS": 0.01, "r²SCAN": 0.03}, "absorbed_light_that_frees_the_carrier_eV": {"HSE06": 2.79, "DD-r²SCAN": 3.06, "HISS": 3.24, "r²SCAN": 2.51}, "doubts_on_the_cross_section": "An attractive centre often captures much faster through its hydrogen-like states. A value over 1.2e-13 cm² passes what s-wave scattering allows at 300 K, so it only shows that the capture is very fast.", "direct_multiphonon_cross_section_at_300_K_cm²": {"HSE06": 2.8e-15, "DD-r²SCAN": 1.8e-14, "HISS": 9e-13, "r²SCAN": 3.4e-15}, "its_range_among_the_hybrids_in_decades": 2.5, "in_HSE06": {"coupling_eV_per_u½Å": 0.038, "coupling_taken_at": "Si_C–F_i(0)", "Sommerfeld_factor_at_300_K": 9.5, "coefficient_at_300_K_cm³_per_s": 5.5e-08, "cross_section_cm²": {"150 K": 2.6e-16, "450 K": 6.6e-15}, "its_activation_energy_near_300_K_eV": 0.07}}, "hole_capture": {"reaction": "Si_C–F_i(0) + h⁺ → Si_C–F_i(+1)", "centre": "neutral", "energy_released_eV": {"HSE06": 1.88, "DD-r²SCAN": 1.97, "HISS": 2.27, "r²SCAN": 1.36}, "barrier_on_the_curves_eV": {"r²SCAN": 0.02}, "Marcus's_barrier_eV": {"HSE06": 0.0, "DD-r²SCAN": 0.0, "HISS": 0.07, "r²SCAN": 0.01}, "emitted_light_eV": {"HSE06": 0.35, "DD-r²SCAN": 0.44, "HISS": 0.44, "r²SCAN": 0.1}, "its_width_at_0_K_eV": {"DD-r²SCAN": 0.29, "HISS": 0.31}, "doubts_on_the_cross_section": "In HSE06, DD-r²SCAN and HISS the curves cross close to the minimum at which the coupling was taken, where a coupling that is linear in the move vanishes, so the cross-section may be off tenfold or more, mostly by being too small.", "direct_multiphonon_cross_section_at_300_K_cm²": {"HSE06": 3.2e-16, "DD-r²SCAN": 1.1e-16, "HISS": 1.4e-16}, "its_range_among_the_hybrids_in_decades": 0.5, "in_HSE06": {"coupling_eV_per_u½Å": 0.089, "coupling_taken_at": "Si_C–F_i(0)", "Sommerfeld_factor_at_300_K": 1.0, "coefficient_at_300_K_cm³_per_s": 2.9e-09, "cross_section_cm²": {"150 K": 3.2e-16, "450 K": 3.7e-16}, "its_activation_energy_near_300_K_eV": 0.01}}, "agreement_between_methods": {"the_level_lies": {"in the gap's upper half": "HSE06, DD-r²SCAN, HISS and r²SCAN"}, "the_lower_barrier_on_the_curves_is": {"the electron's": "HSE06, DD-r²SCAN and HISS", "the hole's": "r²SCAN"}, "the_electron's_capture_is": {"not inverted": "HSE06, DD-r²SCAN and r²SCAN", "inverted": "HISS"}, "the_hole's_capture_is": {"inverted": "HSE06, DD-r²SCAN, HISS and r²SCAN"}, "range_of_λ_among_the_hybrids_as_percent_of_its_mean": 16}, "atoms_in_HSE06": {"orbital_that_takes_the_carrier": "By Löwdin's projections at x = 0.5 and one k-point, which can make like atoms differ, it has 25% on Si2 (mostly p), 21% on Si1 (mostly p), 8% on Si3 (mostly p) and 7% on F1 (mostly p), and 7% on the half of the atoms that is furthest from the defect.", "bonds_and_near_distances_that_change_most_Å_from_+1_to_0": ["Si2–Si1 3.027 → 2.224", "Si7–F1 2.688 → 2.014", "Si6–F1 2.679 → 2.006", "Si2–F1 1.638 → 2.066", "F1–Si1 1.692 → 1.889", "Si3–Si1 2.107 → 2.235"], "columns": "atom | place at x = 0, in Å from the defect's middle | move to x = 1, in Å | moments at x = 0 and 1, in μB", "nearest_atoms": ["F1 | 0.00 0.36 -0.76 | 0.00 0.92 -0.11 | 0.00 0.08", "Si1 | 0.00 -0.36 0.76 | 0.00 0.09 -0.58 | 0.00 0.23", "Si2 | 0.00 -0.29 -2.26 | 0.00 -0.13 0.23 | 0.00 0.09", "Si3 | -0.01 -2.47 0.85 | 0.00 0.08 0.05 | 0.00 0.19", "Si4 | -1.84 0.69 1.03 | 0.04 -0.01 -0.07 | 0.00 0.02", "Si5 | 1.85 0.70 1.03 | -0.05 -0.02 -0.08 | 0.00 0.02", "C1 | -1.61 0.57 -2.50 | 0.00 -0.06 0.06 | 0.00 0.01", "C2 | 1.61 0.57 -2.49 | 0.00 -0.05 0.06 | 0.00 0.01", "C3 | 0.00 -2.11 2.75 | 0.00 -0.01 0.01 | 0.00 0.06", "Si6 | -1.56 2.32 -1.73 | 0.02 -0.02 0.04 | 0.00 0.00", "Si7 | 1.56 2.32 -1.73 | -0.02 -0.02 0.04 | 0.00 0.00", "C4 | 0.00 -2.11 -2.36 | 0.00 -0.10 -0.08 | 0.00 0.02"]}, "curves_in_HSE06": {"columns": "x | Q in u½Å | the cell's energy in eV above its own minimum, of Si_C–F_i(+1) | of Si_C–F_i(0). Brackets mark a point that the curve leaves out, as one charge's electrons are changing their state there or before it, and a dash one that wasn't obtained.", "points": ["-0.81 | -4.50 | 2.601 | (3.448)", "-0.61 | -3.42 | 1.421 | (2.323)", "-0.42 | -2.37 | 0.631 | (1.579)", "-0.22 | -1.26 | 0.163 | (1.143)", "0.00 | 0.00 | 0.000 | (0.978)", "0.12 | 0.70 | 0.044 | (0.981)", "0.25 | 1.40 | 0.169 | (0.992)", "0.38 | 2.10 | 0.359 | (0.923)", "0.50 | 2.79 | 0.591 | 0.733", "0.62 | 3.49 | 0.833 | 0.483", "0.75 | 4.19 | 1.055 | 0.250", "0.88 | 4.89 | 1.245 | 0.075", "1.00 | 5.59 | 1.439 | 0.000", "1.18 | 6.60 | 1.931 | 0.266", "1.26 | 7.05 | 2.343 | 0.629", "1.37 | 7.65 | 3.177 | 1.431", "1.47 | 8.23 | 4.387 | 2.632"]}, "host_crystal": {"primitive_cell_Å": ["3.0779 0.0000 0.0000", "-1.5390 2.6655 0.0000", "0.0000 0.0000 10.0772"], "supercell_matrix": [[0, 4, 0], [2, -1, -1], [-5, -2, 0]], "nearest_image_Å": 12.3, "means_over_directions_in_r²SCAN": {"optical_permittivity": 6.64, "static_permittivity": 10.0, "mean_longitudinal_optical_phonon_meV": 121}, "masses_of_one_band_and_valley_in_HSE06": {"electron": {"density_of_states": 0.35, "harmonic_mean": 0.34}, "hole": {"density_of_states": 1.6, "harmonic_mean": 0.68}}}, "notes_on_the_results": {"notes_with_values_in_HSE06_unless_they_name_another_method": ["This Si_C–F_i(+1) lies 0.02 eV above the lowest that was found at that charge, which lies on the quasi-cubic site of C. The level between the two charges' lowest states, which needs a change of site, is at 1.91 eV from the valence band's edge.", "Si_C–F_i(0) is never the lowest charge (a negative U), by at least 0.35 eV: +1 and -1 are equal at 1.55 eV from the valence band's edge, though their lowest states and its own aren't all on one kind of site.", "When the lowest Si_C–F_i(+1) was given an electron, it relaxed to a state 1.15 eV above the lowest Si_C–F_i(0), which lies on the hexagonal site of C.", "In HSE06 and r²SCAN the curves leave out one or more points at or between the minima, from where the energy or slope breaks from their trend, so barriers beyond that are less sure.", "In HSE06, DD-r²SCAN, HISS and r²SCAN an atom moves by over 0.6 Å, so one straight vibration describes the change only roughly.", "In DD-r²SCAN the carrier changes its orbital on the defect between the minima. The curves keep to one orbital, so barriers beyond that change are less sure."]}, "run_times": ["HSE06 relaxation and search for lower electronic states in our DFT code, 4 runs (161 atoms): 25 to 43 s each on one H100.", "HSE06 in our DFT code: both charges' relaxations, the points of both curves, and the searches for lower electronic states (161 atoms): 319 s on one H100.", "HSE06 relaxation of the perfect supercell, and band edges in the primitive cell, in our DFT code (160 atoms): 17 s on one H200.", "HSE06 electron–phonon couplings with the band edges in our DFT code (161 atoms): 176 s on one H100.", "DD-r²SCAN in our DFT code: both charges' relaxations, the points of both curves, and the searches for lower electronic states (161 atoms): 380 s on one H100.", "DD-r²SCAN relaxation of the perfect supercell, and band edges in the primitive cell, in our DFT code (160 atoms): 17 s on one H200.", "HISS in our DFT code: both charges' relaxations, the points of both curves, and the searches for lower electronic states (161 atoms): 359 s on one H100.", "HISS relaxation of the perfect supercell, and band edges in the primitive cell, in our DFT code (160 atoms): 24 s on one H200.", "r²SCAN in our DFT code: both charges' relaxations, the points of both curves, and the searches for lower electronic states (161 atoms): 1,714 s on 32 vCPUs (AMD EPYC 9755).", "r²SCAN relaxation of the perfect supercell, and band edges in the primitive cell, in our DFT code (160 atoms): 28 s on 32 vCPUs (AMD EPYC)."]}